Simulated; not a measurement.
{"material": "amorphous Ta₀.₈Ba₀.₂O₂.₂ on SiGe₃", "family": "amorphous insulators on silicon, germanium and other cubic channels", "design": {"channel": "SiGe3", "host": "Ta", "guest": "Ba", "share": 0.2, "nitrogen": 0}, "what": "one periodic stack of amorphous Ta₀.₈Ba₀.₂O₂.₂ and SiGe₃(001), with two interfaces", "formula": "Ba7Ta28Ge64O93Si24", "method": "A stack is periodic, with two abrupt interfaces on SiGe₃(001), and has no native oxide, interlayer, hydrogen or fixed charge. The insulator has just enough extra anions to take the electrons of the faces' cut bonds. The channel is an unstrained, ordered cell of eight atoms, and not a random alloy. The insulator was melted and quenched between the faces by the learned potential PET-MAD, with every mass set to 25 u, under restraints that keep the channel whole, its back bonds free of anions, the anions apart and the film unpolarised. Then r²SCAN relaxed it for up to about eight steps at one k-point, with the channel's inner planes held, and lined up the two sides by the potentials at their atoms. The insulator's edges are medians over 6 cells of the glass alone, which PET-MAD quenched and r²SCAN relaxed. They are from PBE0 with 1/ε∞ of exact exchange, in one snapshot of PET-MAD's zero-point and 300 K vibrations. The channel's edges are HSE06's at r²SCAN's lattice, with the valence edge raised as spin–orbit coupling raises r²SCAN's. The code is our DFT code, but for the channel's lattice and spin–orbit shift and the glass's ε∞, which are VASP's.", "check_against_measurements": {"summary": "This method failed its check, against internal photoemission from one group on 12 channels and photoemission from seven groups on silicon. Between channels, a change in the insulator's conduction edge over the channel's valence edge was 0.68 eV off (root mean square), where 0.5 was allowed and predicting no change gives 0.70. A change of insulator was 0.69 eV off for electrons, against 0.64, and 0.87 for holes, against 0.92. Without silica, both were about twice as far off as predicting no change. Against internal photoemission, the conduction edges of insulators other than silica lay 0.5 eV too low on silicon, on average, and 0.5 eV too high on germanium. Barriers for holes were 0.7 eV too high on average, and Al₂O₃'s and HfO₂'s on silicon 0.9 to 2.3 eV too high. Nine of the alloy channels weren't compared, SiGe among them. The channel's gap, which the barrier for electrons subtracts, is unchecked, as are the density, the permittivity and the bonds.", "properties": {}}, "caveats": ["The potential feels no long-range field, and it sets where the ions near the interface end up, and so the interface's dipole. Melting eight pairs again in r²SCAN moved their mean barriers by up to 0.7 eV, and the standard errors leave that out.", "A stack has a gap if r²SCAN gives it over 0.3 eV at its one k-point. The others are averaged in, and the mean is unsound if they are the majority.", "By our own rule, a cell is partly crystallised if its cations' strongest Bragg peak is over half a perfect crystal's. Glassy ones have 0.15 to 0.4 of it, and some lie between.", "The hybrid's gaps of these glasses can miss those of real films by about 2 eV either way. Silica's is 9.9 eV against a measured 8.9 (Afanas'ev and Stesmans, 2000)."], "this_stack": {"electron_barrier_ev": 1.989, "hole_barrier_ev": 2.896, "r2scan_gap_at_one_k_point_ev": 1.192}, "mean_of_all_stacks": {"electron_barrier_ev": 1.442, "hole_barrier_ev": 3.443, "percent_with_a_gap": 100.0}, "partly_crystallised": false, "strongest_bragg_peak_of_the_cations": 0.196, "mean_atom_of_the_channel_faces": {"bonds_to_insulator_anions": 2.062, "bonds_to_insulator_cations": 0.0, "bonds_along_the_face": 0.0, "share_with_under_four_bonds": 0.0}, "largest_force_left_ev_angstrom": 0.232, "quench_ps": 13.8, "structure_from_learned_potential": {"lattice_angstrom": [[11.229, 0.0, 0.0], [0.0, 11.229, 0.0], [0.0, 0.0, 32.681]], "sites_fractional": [["Ge", 0.025, 0.016, 0.4267], ["Ge", 0.2308, 0.2286, 0.4274], ["Ge", 0.9915, 0.5054, 0.4266], ["Ge", 0.2796, 0.8077, 0.4335], ["Ge", 0.5039, 0.9994, 0.4215], ["Ge", 0.7085, 0.2145, 0.4375], ["Ge", 0.5342, 0.5272, 0.4272], ["Ge", 0.7516, 0.725, 0.4294], ["Ge", 0.3738, 0.1269, 0.3826], ["Ge", 0.3727, 0.6365, 0.3921], ["Ge", 0.8657, 0.1251, 0.3911], ["Ge", 0.8717, 0.6184, 0.3802], ["Si", 0.1268, 0.3813, 0.388], ["Si", 0.1368, 0.8843, 0.383], ["Si", 0.6313, 0.3704, 0.3886], ["Si", 0.6383, 0.8704, 0.3866], ["Si", 0.2521, 0.0031, 0.341], ["Si", 0.2523, 0.5037, 0.3468], ["Si", 0.7528, 0.9991, 0.3449], ["Si", 0.7455, 0.4919, 0.3428], ["Ge", 0.9981, 0.2525, 0.3467], ["Ge", 0.0043, 0.7537, 0.3439], ["Ge", 0.5031, 0.2568, 0.344], ["Ge", 0.5025, 0.7517, 0.3454], ["Ge", 0.1264, 0.1236, 0.3006], ["Ge", 0.3736, 0.3764, 0.3006], ["Ge", 0.1264, 0.6236, 0.3006], ["Ge", 0.3736, 0.8764, 0.3006], ["Ge", 0.6264, 0.1236, 0.3006], ["Ge", 0.8736, 0.3764, 0.3006], ["Ge", 0.6264, 0.6236, 0.3006], ["Ge", 0.8736, 0.8764, 0.3006], ["Ge", 0.0014, 0.9986, 0.2567], ["Ge", 0.2486, 0.2514, 0.2567], ["Ge", 0.0014, 0.4986, 0.2567], ["Ge", 0.2486, 0.7514, 0.2567], ["Ge", 0.5014, 0.9986, 0.2567], ["Ge", 0.7486, 0.2514, 0.2567], ["Ge", 0.5014, 0.4986, 0.2567], ["Ge", 0.7486, 0.7514, 0.2567], ["Ge", 0.3736, 0.1236, 0.2138], ["Ge", 0.3736, 0.6236, 0.2138], ["Ge", 0.8736, 0.1236, 0.2138], ["Ge", 0.8736, 0.6236, 0.2138], ["Si", 0.1264, 0.3764, 0.2138], ["Si", 0.1264, 0.8764, 0.2138], ["Si", 0.6264, 0.3764, 0.2138], ["Si", 0.6264, 0.8764, 0.2138], ["Si", 0.2486, 0.9986, 0.1718], ["Si", 0.2486, 0.4986, 0.1718], ["Si", 0.7486, 0.9986, 0.1718], ["Si", 0.7486, 0.4986, 0.1718], ["Ge", 0.0014, 0.2514, 0.1718], ["Ge", 0.0014, 0.7514, 0.1718], ["Ge", 0.5014, 0.2514, 0.1718], ["Ge", 0.5014, 0.7514, 0.1718], ["Ge", 0.1264, 0.1236, 0.1288], ["Ge", 0.3736, 0.3764, 0.1288], ["Ge", 0.1264, 0.6236, 0.1288], ["Ge", 0.3736, 0.8764, 0.1288], ["Ge", 0.6264, 0.1236, 0.1288], ["Ge", 0.8736, 0.3764, 0.1288], ["Ge", 0.6264, 0.6236, 0.1288], ["Ge", 0.8736, 0.8764, 0.1288], ["Ge", 0.0051, 0.0001, 0.0838], ["Ge", 0.2477, 0.2509, 0.0851], ["Ge", 0.9994, 0.5073, 0.0839], ["Ge", 0.2504, 0.7487, 0.0818], ["Ge", 0.5037, 0.9996, 0.0871], ["Ge", 0.7468, 0.2507, 0.0837], ["Ge", 0.5075, 0.4982, 0.0821], ["Ge", 0.7564, 0.7438, 0.0855], ["Ge", 0.3722, 0.1157, 0.0452], ["Ge", 0.3799, 0.6175, 0.0377], ["Ge", 0.8694, 0.1205, 0.0422], ["Ge", 0.8607, 0.6109, 0.0373], ["Si", 0.1343, 0.3873, 0.0437], ["Si", 0.1339, 0.8843, 0.0387], ["Si", 0.6337, 0.3755, 0.0363], ["Si", 0.6339, 0.8787, 0.0481], ["Si", 0.2918, 0.9767, 0.9979], ["Si", 0.279, 0.4684, 0.9967], ["Si", 0.7601, 0.9759, 0.0016], ["Si", 0.757, 0.4148, 0.9774], ["Ge", 0.9905, 0.2705, 0.0077], ["Ge", 0.9776, 0.7759, 0.0028], ["Ge", 0.4775, 0.2539, 0.0013], ["Ge", 0.5009, 0.7746, 0.0033], ["Ta", 0.326, 0.8846, 0.8485], ["O", 0.3761, 0.1438, 0.7393], ["Ta", 0.1208, 0.3015, 0.8452], ["O", 0.125, 0.0405, 0.7462], ["O", 0.2422, 0.6322, 0.6419], ["O", 0.7849, 0.9193, 0.5776], ["Ta", 0.7743, 0.3581, 0.6136], ["Ta", 0.4959, 0.6643, 0.8434], ["O", 0.2336, 0.4473, 0.8376], ["O", 0.7561, 0.5424, 0.953], ["O", 0.8472, 0.7588, 0.9115], ["O", 0.3551, 0.7461, 0.8066], ["O", 0.6733, 0.2095, 0.7471], ["O", 0.0125, 0.2012, 0.6514], ["O", 0.8451, 0.1449, 0.931], ["Ta", 0.3584, 0.726, 0.7429], ["O", 0.392, 0.0259, 0.8792], ["O", 0.9573, 0.5104, 0.5276], ["O", 0.1605, 0.26, 0.5794], ["O", 0.8942, 0.3763, 0.9827], ["O", 0.4253, 0.7802, 0.88], ["Ta", 0.3448, 0.1477, 0.9123], ["O", 0.946, 0.3843, 0.6055], ["O", 0.047, 0.7537, 0.9546], ["O", 0.5965, 0.7502, 0.9586], ["O", 0.9761, 0.2376, 0.8724], ["O", 0.4333, 0.4604, 0.6345], ["Ta", 0.8769, 0.3749, 0.5134], ["O", 0.7453, 0.255, 0.487], ["Ta", 0.9086, 0.939, 0.6134], ["O", 0.0124, 0.9715, 0.9099], ["Ba", 0.4087, 0.9923, 0.6762], ["O", 0.7593, 0.2791, 0.668], ["O", 0.2225, 0.1312, 0.6771], ["O", 0.4201, 0.1557, 0.5737], ["Ta", 0.3388, 0.5387, 0.6742], ["O", 0.5957, 0.0996, 0.4518], ["O", 0.9643, 0.794, 0.8464], ["Ta", 0.0176, 0.7696, 0.4848], ["O", 0.6076, 0.2934, 0.6006], ["O", 0.183, 0.8707, 0.8726], ["O", 0.273, 0.8383, 0.7177], ["O", 0.828, 0.1913, 0.591], ["Ba", 0.0742, 0.725, 0.689], ["O", 0.2375, 0.5102, 0.5011], ["O", 0.3885, 0.5371, 0.8798], ["O", 0.5134, 0.2796, 0.8131], ["O", 0.4064, 0.404, 0.7177], ["O", 0.7384, 0.5077, 0.6327], ["O", 0.7565, 0.4068, 0.5531], ["O", 0.128, 0.6559, 0.8861], ["O", 0.0155, 0.7529, 0.5387], ["O", 0.0238, 0.0406, 0.5839], ["O", 0.3938, 0.3006, 0.889], ["Ta", 0.4454, 0.2928, 0.6054], ["O", 0.897, 0.4084, 0.4538], ["O", 0.1858, 0.1715, 0.8927], ["O", 0.238, 0.5308, 0.9543], ["O", 0.1851, 0.2688, 0.7448], ["Ta", 0.0034, 0.2188, 0.5931], ["O", 0.0537, 0.629, 0.4523], ["O", 0.2764, 0.0615, 0.9576], ["Ba", 0.2163, 0.0834, 0.5336], ["O", 0.4572, 0.6489, 0.7006], ["Ta", 0.9617, 0.0739, 0.7802], ["Ta", 0.6604, 0.1905, 0.8035], ["O", 0.6078, 0.025, 0.8025], ["O", 0.3876, 0.8746, 0.9851], ["O", 0.132, 0.1193, 0.4483], ["Ta", 0.4008, 0.3832, 0.8377], ["O", 0.3782, 0.3933, 0.5589], ["O", 0.629, 0.6249, 0.88], ["O", 0.59, 0.7702, 0.8155], ["O", 0.2977, 0.2621, 0.4767], ["O", 0.4107, 0.231, 0.6572], ["O", 0.4968, 0.1795, 0.9498], ["O", 0.0641, 0.1992, 0.966], ["O", 0.6493, 0.1551, 0.8742], ["O", 0.6899, 0.3271, 0.9445], ["O", 0.8423, 0.5989, 0.8236], ["O", 0.8286, 0.1279, 0.8075], ["O", 0.989, 0.938, 0.4717], ["Ta", 0.0288, 0.8029, 0.8986], ["O", 0.283, 0.2498, 0.8196], ["Ta", 0.86, 0.4466, 0.801], ["O", 0.843, 0.0227, 0.6591], ["O", 0.0887, 0.1453, 0.8129], ["Ta", 0.0671, 0.0866, 0.6886], ["Ba", 0.1439, 0.5033, 0.5808], ["O", 0.9243, 0.131, 0.727], ["Ta", 0.2506, 0.1302, 0.7754], ["O", 0.8426, 0.7484, 0.4728], ["Ba", 0.8136, 0.6587, 0.5703], ["Ta", 0.9024, 0.7416, 0.7945], ["Ta", 0.711, 0.679, 0.9253], ["Ta", 0.2213, 0.5266, 0.8959], ["O", 0.064, 0.9445, 0.6626], ["O", 0.4839, 0.4576, 0.4732], ["O", 0.1919, 0.8075, 0.4781], ["O", 0.0101, 0.6739, 0.7628], ["Ta", 0.6378, 0.8875, 0.7691], ["O", 0.3631, 0.3556, 0.9837], ["O", 0.4808, 0.5198, 0.811], ["O", 0.5021, 0.8486, 0.7409], ["O", 0.2191, 0.4037, 0.6701], ["O", 0.8613, 0.8815, 0.9874], ["O", 0.3961, 0.9119, 0.4502], ["O", 0.1172, 0.3962, 0.8969], ["Ba", 0.6628, 0.1071, 0.5499], ["Ta", 0.0071, 0.1379, 0.9162], ["O", 0.7429, 0.3438, 0.8194], ["O", 0.0163, 0.3829, 0.8097], ["Ta", 0.6754, 0.1651, 0.928], ["O", 0.9347, 0.7798, 0.6234], ["O", 0.8314, 0.4658, 0.7481], ["Ta", 0.7378, 0.1194, 0.6925], ["O", 0.6385, 0.6282, 0.4491], ["O", 0.941, 0.9132, 0.7808], ["O", 0.761, 0.7673, 0.7634], ["O", 0.9769, 0.2537, 0.5299], ["O", 0.3084, 0.988, 0.8032], ["Ba", 0.6369, 0.4556, 0.7064], ["O", 0.255, 0.6025, 0.729], ["Ta", 0.298, 0.2871, 0.7014], ["O", 0.6099, 0.0821, 0.6635], ["O", 0.6769, 0.0251, 0.9643], ["O", 0.7164, 0.9822, 0.7308], ["Ta", 0.3525, 0.4043, 0.5034]]}, "structure_after_r2scan": {"lattice_angstrom": [[11.229, 0.0, 0.0], [0.0, 11.229, 0.0], [0.0, 0.0, 32.681]], "sites_fractional": [["Ge", 0.0229, 0.0152, 0.4265], ["Ge", 0.2305, 0.2272, 0.4257], ["Ge", 0.9918, 0.5031, 0.4261], ["Ge", 0.2793, 0.8081, 0.4334], ["Ge", 0.5021, 0.9989, 0.4212], ["Ge", 0.7058, 0.2139, 0.4356], ["Ge", 0.5339, 0.5289, 0.4283], ["Ge", 0.7499, 0.726, 0.4288], ["Ge", 0.3726, 0.125, 0.3819], ["Ge", 0.3737, 0.6368, 0.393], ["Ge", 0.864, 0.1228, 0.391], ["Ge", 0.8712, 0.6173, 0.3805], ["Si", 0.1285, 0.3819, 0.3882], ["Si", 0.1359, 0.8842, 0.3835], ["Si", 0.6282, 0.3725, 0.3889], ["Si", 0.6375, 0.8712, 0.3868], ["Si", 0.2507, 0.0017, 0.3404], ["Si", 0.2532, 0.5044, 0.3463], ["Si", 0.7519, 0.9983, 0.3443], ["Si", 0.7453, 0.4919, 0.3423], ["Ge", 0.9983, 0.2523, 0.3467], ["Ge", 0.0041, 0.753, 0.3437], ["Ge", 0.5026, 0.2567, 0.3435], ["Ge", 0.5027, 0.7519, 0.3453], ["Ge", 0.1264, 0.1236, 0.3006], ["Ge", 0.3736, 0.3764, 0.3006], ["Ge", 0.1264, 0.6236, 0.3006], ["Ge", 0.3736, 0.8764, 0.3006], ["Ge", 0.6264, 0.1236, 0.3006], ["Ge", 0.8736, 0.3764, 0.3006], ["Ge", 0.6264, 0.6236, 0.3006], ["Ge", 0.8736, 0.8764, 0.3006], ["Ge", 0.0014, 0.9986, 0.2567], ["Ge", 0.2486, 0.2514, 0.2567], ["Ge", 0.0014, 0.4986, 0.2567], ["Ge", 0.2486, 0.7514, 0.2567], ["Ge", 0.5014, 0.9986, 0.2567], ["Ge", 0.7486, 0.2514, 0.2567], ["Ge", 0.5014, 0.4986, 0.2567], ["Ge", 0.7486, 0.7514, 0.2567], ["Ge", 0.3736, 0.1236, 0.2138], ["Ge", 0.3736, 0.6236, 0.2138], ["Ge", 0.8736, 0.1236, 0.2138], ["Ge", 0.8736, 0.6236, 0.2138], ["Si", 0.1264, 0.3764, 0.2138], ["Si", 0.1264, 0.8764, 0.2138], ["Si", 0.6264, 0.3764, 0.2138], ["Si", 0.6264, 0.8764, 0.2138], ["Si", 0.2486, 0.9986, 0.1718], ["Si", 0.2486, 0.4986, 0.1718], ["Si", 0.7486, 0.9986, 0.1718], ["Si", 0.7486, 0.4986, 0.1718], ["Ge", 0.0014, 0.2514, 0.1718], ["Ge", 0.0014, 0.7514, 0.1718], ["Ge", 0.5014, 0.2514, 0.1718], ["Ge", 0.5014, 0.7514, 0.1718], ["Ge", 0.1264, 0.1236, 0.1288], ["Ge", 0.3736, 0.3764, 0.1288], ["Ge", 0.1264, 0.6236, 0.1288], ["Ge", 0.3736, 0.8764, 0.1288], ["Ge", 0.6264, 0.1236, 0.1288], ["Ge", 0.8736, 0.3764, 0.1288], ["Ge", 0.6264, 0.6236, 0.1288], ["Ge", 0.8736, 0.8764, 0.1288], ["Ge", 0.003, 1.0, 0.0842], ["Ge", 0.2457, 0.2514, 0.0853], ["Ge", 0.9965, 0.5081, 0.0834], ["Ge", 0.2477, 0.7494, 0.0825], ["Ge", 0.5009, 0.0009, 0.0876], ["Ge", 0.745, 0.2508, 0.0845], ["Ge", 0.5045, 0.4978, 0.0823], ["Ge", 0.7553, 0.7438, 0.0857], ["Ge", 0.3657, 0.1128, 0.0451], ["Ge", 0.3726, 0.6158, 0.038], ["Ge", 0.8626, 0.117, 0.0425], ["Ge", 0.8508, 0.6062, 0.0365], ["Si", 0.1263, 0.3816, 0.0429], ["Si", 0.1263, 0.8795, 0.0388], ["Si", 0.6266, 0.3692, 0.037], ["Si", 0.6282, 0.8759, 0.049], ["Si", 0.2823, 0.9729, 0.9995], ["Si", 0.2714, 0.4642, 0.9978], ["Si", 0.7519, 0.972, 0.0025], ["Si", 0.7464, 0.403, 0.9784], ["Ge", 0.9827, 0.2629, 0.007], ["Ge", 0.9681, 0.7714, 0.004], ["Ge", 0.47, 0.2478, 0.0007], ["Ge", 0.4932, 0.7729, 0.0054], ["Ta", 0.3026, 0.8704, 0.8464], ["O", 0.3533, 0.1333, 0.7377], ["Ta", 0.0968, 0.2934, 0.844], ["O", 0.0991, 0.0177, 0.7478], ["O", 0.2224, 0.6207, 0.6405], ["O", 0.7687, 0.9161, 0.5727], ["Ta", 0.76, 0.3538, 0.6112], ["Ta", 0.4767, 0.6512, 0.8435], ["O", 0.2109, 0.438, 0.8374], ["O", 0.7357, 0.5289, 0.9533], ["O", 0.8304, 0.7456, 0.9139], ["O", 0.3267, 0.7318, 0.8058], ["O", 0.6511, 0.196, 0.7457], ["O", 0.9965, 0.1897, 0.6528], ["O", 0.8296, 0.1331, 0.9299], ["Ta", 0.3277, 0.7076, 0.743], ["O", 0.3727, 0.0087, 0.8789], ["O", 0.9451, 0.5083, 0.5269], ["O", 0.15, 0.2512, 0.5818], ["O", 0.885, 0.3673, 0.9819], ["O", 0.4008, 0.7655, 0.8786], ["Ta", 0.3266, 0.1334, 0.9109], ["O", 0.9337, 0.3787, 0.607], ["O", 0.0341, 0.7495, 0.9547], ["O", 0.5836, 0.7422, 0.9599], ["O", 0.9575, 0.2278, 0.8723], ["O", 0.4185, 0.4519, 0.6355], ["Ta", 0.8713, 0.3686, 0.5119], ["O", 0.7442, 0.2525, 0.4855], ["Ta", 0.8862, 0.9343, 0.611], ["O", 0.991, 0.9584, 0.9067], ["Ba", 0.4014, 0.9706, 0.6798], ["O", 0.7419, 0.2724, 0.6657], ["O", 0.2082, 0.0964, 0.6752], ["O", 0.4102, 0.1652, 0.5627], ["Ta", 0.3132, 0.5226, 0.6732], ["O", 0.5925, 0.1015, 0.4513], ["O", 0.9408, 0.7656, 0.8468], ["Ta", 0.0174, 0.769, 0.4843], ["O", 0.5905, 0.2923, 0.5989], ["O", 0.1596, 0.8556, 0.87], ["O", 0.2445, 0.8188, 0.7166], ["O", 0.8164, 0.1887, 0.5887], ["Ba", 0.0462, 0.7096, 0.6855], ["O", 0.2298, 0.5004, 0.4949], ["O", 0.3712, 0.5209, 0.8791], ["O", 0.4893, 0.2633, 0.8125], ["O", 0.3785, 0.3789, 0.7152], ["O", 0.7214, 0.5024, 0.6304], ["O", 0.7473, 0.401, 0.5511], ["O", 0.1087, 0.6417, 0.888], ["O", 0.0131, 0.7472, 0.5379], ["O", 0.006, 0.0359, 0.5841], ["O", 0.3714, 0.2865, 0.8867], ["Ta", 0.4271, 0.2897, 0.5999], ["O", 0.8979, 0.4047, 0.4534], ["O", 0.1686, 0.1552, 0.891], ["O", 0.2261, 0.5202, 0.9547], ["O", 0.1487, 0.2374, 0.7355], ["Ta", 0.9921, 0.2142, 0.5949], ["O", 0.0493, 0.6284, 0.4524], ["O", 0.2622, 0.0533, 0.9582], ["Ba", 0.1886, 0.0815, 0.5289], ["O", 0.4303, 0.6297, 0.7017], ["Ta", 0.9382, 0.0641, 0.7801], ["Ta", 0.6382, 0.1798, 0.8022], ["O", 0.5941, 0.0112, 0.8013], ["O", 0.3808, 0.8732, 0.9868], ["O", 0.1268, 0.1232, 0.4469], ["Ta", 0.3775, 0.3719, 0.8358], ["O", 0.3611, 0.4043, 0.5584], ["O", 0.6079, 0.6175, 0.8803], ["O", 0.5651, 0.7582, 0.8142], ["O", 0.299, 0.2571, 0.4752], ["O", 0.376, 0.217, 0.6485], ["O", 0.481, 0.1722, 0.9486], ["O", 0.0487, 0.1849, 0.9649], ["O", 0.6328, 0.1463, 0.8733], ["O", 0.6789, 0.3118, 0.9465], ["O", 0.8099, 0.5852, 0.8188], ["O", 0.809, 0.1296, 0.8067], ["O", 0.9968, 0.9414, 0.4736], ["Ta", 0.0079, 0.789, 0.8984], ["O", 0.257, 0.2451, 0.8146], ["Ta", 0.8339, 0.4333, 0.7972], ["O", 0.8043, 0.0131, 0.6545], ["O", 0.0671, 0.1386, 0.8114], ["Ta", 0.05, 0.0746, 0.6902], ["Ba", 0.1294, 0.5017, 0.5755], ["O", 0.8976, 0.11, 0.7261], ["Ta", 0.2261, 0.1181, 0.7731], ["O", 0.8415, 0.755, 0.4719], ["Ba", 0.7957, 0.6577, 0.5639], ["Ta", 0.876, 0.731, 0.7937], ["Ta", 0.6928, 0.6665, 0.9261], ["Ta", 0.2041, 0.5134, 0.8964], ["O", 0.0239, 0.9346, 0.6645], ["O", 0.4838, 0.4591, 0.4745], ["O", 0.194, 0.8024, 0.4787], ["O", 0.9855, 0.6711, 0.761], ["Ta", 0.612, 0.8748, 0.7665], ["O", 0.3605, 0.356, 0.9851], ["O", 0.4565, 0.5084, 0.8095], ["O", 0.4706, 0.8296, 0.7422], ["O", 0.1945, 0.3889, 0.6667], ["O", 0.8559, 0.8818, 0.9883], ["O", 0.3963, 0.9105, 0.4506], ["O", 0.1015, 0.3818, 0.8974], ["Ba", 0.6485, 0.1076, 0.5453], ["Ta", 0.9908, 0.1247, 0.9152], ["O", 0.7135, 0.3378, 0.817], ["O", 0.9926, 0.375, 0.8094], ["Ta", 0.6594, 0.1541, 0.9274], ["O", 0.9102, 0.7738, 0.6198], ["O", 0.807, 0.447, 0.7441], ["Ta", 0.7102, 0.114, 0.689], ["O", 0.638, 0.6303, 0.4504], ["O", 0.9038, 0.9067, 0.7869], ["O", 0.7367, 0.7589, 0.7609], ["O", 0.9759, 0.2531, 0.53], ["O", 0.2846, 0.9797, 0.8024], ["Ba", 0.6104, 0.4468, 0.7018], ["O", 0.2264, 0.5829, 0.7279], ["Ta", 0.2732, 0.2656, 0.6948], ["O", 0.5784, 0.0939, 0.6602], ["O", 0.6642, 0.0187, 0.966], ["O", 0.6698, 0.969, 0.7241], ["Ta", 0.3485, 0.401, 0.5014]]}, "definitions": "The barrier for holes is the channel's valence edge less the insulator's, and that for electrons is the insulator's conduction edge less the channel's. By our own rule, the glass's valence edge passes over one filled level for every 20 anions, which in oxides usually puts it 0.2 to 0.7 eV under the highest, and with nitrogen can put it further. Its conduction edge passes over up to as many empty levels that are spread over fewer than ten atoms.", "run_times": ["r²SCAN and HSE06 on the channel's crystal in our DFT code (8 atoms): 227 s on 16 vCPUs (AMD EPYC).", "melt, quench and vibrations of the glass with PET-MAD, 6 runs (96 atoms): 2,279 to 2,693 s each on 4 vCPUs (AMD EPYC).", "r²SCAN relaxation of the glass in our DFT code, 6 runs (96 atoms): 522 to 779 s each on 16 vCPUs (AMD EPYC, Intel Xeon).", "levels of the glass in our DFT code, once with HSE06 and twice with dielectric-dependent PBE0, 6 runs (96 atoms): 203 to 395 s each on 16 vCPUs (AMD EPYC).", "melt and quench of the insulator on the channel with PET-MAD, 10 runs (216 atoms): 884 to 1,114 s each on 16 vCPUs (AMD EPYC, Intel Xeon).", "r²SCAN relaxation of the stack in our DFT code, 10 runs (216 atoms): 244 to 670 s each on 16 vCPUs (AMD EPYC, Intel Xeon)."]}